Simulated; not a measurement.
{"formula": "Sc2Fe5GaB2", "space_group": "P4/mbm", "property": "magnetic moments under pressure", "method": {"name": "r²SCAN, from cells of slightly less and more volume with the shape and atoms relaxed, at 0 K", "program": "dft", "known_error": "In our tests of r²SCAN on three strongly magnetic metals, the net moment's fall with pressure was within 12% of the measured one in two of them, but three times too small in YFe₂, and in 29 crystals whose d ln m/d ln V was 1 or more, another meta-GGA found no magnetic order in half, and typically differed by a factor of two in the rest."}, "notes": ["The remaining notes are on the crystal's structure and ground state.", "r²SCAN puts the magnetic metals Cr, Fe and Co too low in energy beside many of their compounds, so one that has been made can seem unstable, most of all where that element is among its competing phases.", "r²SCAN can give a metal moments that are too large, or that the real one lacks, and can choose the wrong order."], "caution": "Some of these results are doubtful; see the notes after them.", "structure": {"cell": {"a": 8.641, "c": 3.18}, "sites": [["Sc", "4g", 0.1784, 0.6784, 0], ["Fe", "2c", 0, 0.5, 0.5], ["Fe", "8j", 0.0659, 0.2246, 0.5], ["Ga", "2a", 0, 0, 0], ["B", "4g", 0.3812, 0.8812, 0]], "relaxed_in": "r²SCAN", "starting_structure": "a calculated one from the Alexandria database"}, "values": {"log_moment_slope_with_log_volume": 1.59, "hydrostatic_bulk_modulus_GPa": 139}, "ground_state": {"method": "r²SCAN", "program": "dft", "energy_above_hull_meV_per_atom": 178, "magnetic_order": "ferromagnetic"}, "notes_on_the_results": {"notes": ["With 2% less and more volume (steps of 0.02 in ln V), and the shape and atoms relaxed, in the same magnetic order, the pressure changes by +2.94 and −2.61 GPa, which is a bulk modulus of 139 GPa. Each 1% of volume changes a by 0.33% and c by 0.34%.", "The integral of the spin density's size, which is 1.29 μB per atom, changes by −3.14% when squeezed and by +3.22% when stretched, so d ln m/d ln V is 1.59. The net moment changes by −0.195 and +0.218 μB per formula unit.", "Its elastic constants didn't settle whether the structure is mechanically stable, and these results are for it with its symmetry kept."]}, "run_times": {"this_property": ["r²SCAN relaxation in a fixed cell, 5 runs (20 atoms, 352 k-points, spin-polarised): from 34 s (1 step) to 1.8 min (4 steps) on 16 vCPUs (Intel Xeon), summing to 5.3 min."]}}